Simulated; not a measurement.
{"formula": "HfNiGa", "space_group": "P-62m", "property": "barrier to an atom's migration", "of": {"atom": "Ga", "mechanism": "interstitial", "path": "the easiest"}, "method": {"name": "r²SCAN in a supercell, on paths from nudged elastic bands in the learned potential PET-MAD", "program": "The DFT code, with UPET 0.3.1 and ASE 3.30 for the paths", "known_error": "For self-interstitials in our tests, plain r²SCAN was within 0.06 eV of the measured barrier in four pure metals, and 0.8 eV above it in platinum."}, "notes": ["The barrier is the least energy, above the lowest form of one isolated interstitial, at which the hops that were found join into an endless path. The energy to make the interstitial, its binding to other defects, and zero-point motion are left out.", "The supercell has 54 atoms and repeats every 9.6 Å, with the crystal's lattice held. The interstitial is neutral, since the crystal is a metal.", "The potential's own figures and the hops' lengths come from structures that the learned potential PET-MAD relaxed and DFT didn't. The potential was trained on r²SCAN.", "The search follows a limited number of forms and hops, and can miss a lower path.", "Fixed settings of the search for hops, unless a run says otherwise: BFGS relaxes the defect's forms to 0.015 eV/Å or for 150 steps, whichever comes first. Each hop is first relaxed halfway along, in up to 5 of the roomiest ways past the atoms in between. Only hops that may bear on a barrier, and a few more, get a band, by one of those ways. Another way gets one only if its middle lies below that band's top, so a lower way can be missed. A band starts with 5 to 9 images between its ends, and has springs of 1 eV/Å² and the improved tangent. FIRE moves it to 0.3 eV/Å or for 25 steps, and then, with its top image climbing and looser limits for the others, to 0.04 eV/Å or for 80 steps. A band that passes a resting place is split there. A top image that hasn't settled is then moved on its own, by BFGS. A hop is given up if its ends relax to other places, if over 0.12 eV/Å is left on its top image, or if an atom jumps over 2.2 Å between images. In a larger cell BFGS relaxes each form and saddle to 0.01 eV/Å or for 110 steps, with a saddle kept from moving along its unstable mode, or along its band if none is found. It counts as lost there if its fastest atom's distance to one of its 4 nearest neighbours changes by over 0.3 Å. Any band still running 120 minutes into the search is stopped, and so is any relaxation at 180 minutes.", "Fixed settings of the denser bands in PET-MAD: up to 12 hops that still have no saddle, and may decide the easiest path or the barrier that was asked for, get such bands from two starts, and keep the lower. Those have 7 to 35 images between their ends, whatever number the run has set, and springs of 5 eV/Å². FIRE moves them whole for up to 250 steps, and only then do their top images climb, by BFGS. They are given up 220 minutes into the search, and in this potential the search's other two limits on time are 180 minutes longer than usual.", "Fixed settings of DFT's correction of a hop: it takes up to 10 quasi-Newton steps, which start from the potential's force constants and move no atom over 0.2 Å. They end once the next is predicted to change the energy by under 0.02 eV, or 0.06 after the last that is allowed, and that change is added. A saddle whose first forces reach 0.15 eV/Å (rms) is also tested by a step off it, if any step is left.", "The values leave out spin–orbit coupling."], "caution": "Some of these results are doubtful; see the notes after them.", "values": {"barrier_eV": 0.02, "path_crosses_the_crystal": "along c", "hops_calculated_in_DFT": [{"between": "form A and form A", "atoms_move_by_Å": [2.04, 1.65], "saddle_above_the_lowest_form_eV": 0.02}], "energy_above_the_lowest_form_eV": {"form A": 0.0, "form B": 0.1}, "neighbours_of_the_atom_that_moves_farthest": {"at_the_limiting_saddle": "2 Ga at 2.27 to 2.48 Å and 2 Ni at 2.28 to 2.32 Å", "nearest_other_atom_there": "Hf at 2.51 Å", "nearest_Ga_when_it_is_on_its_lattice_site": "4 at 3.08 to 3.39 Å"}, "by_the_learned_potential_alone": {"barrier_without_size_correction_eV": 0.07, "energies_along_the_limiting_hop_without_size_correction_eV": [0.0, 0.02, 0.05, 0.07, 0.06, 0.02, 0.0], "limiting_hop_bows_by_Å": 0.0}}, "structure": {"cell": {"a": 6.822, "c": 3.386}, "sites": [["Hf", "3f", 0.4018, 0, 0], ["Ni", "1a", 0, 0, 0], ["Ni", "2d", "1/3", "2/3", 0.5], ["Ga", "3g", 0.7396, 0, 0.5]], "relaxed_in": "r²SCAN", "starting_structure": "a calculated one from the Materials Project"}, "ground_state": {"method": "r²SCAN", "program": "dft", "energy_above_hull_meV_per_atom": 0, "magnetic_order": "none"}, "notes_on_the_results": {"notes": ["In PET-MAD the perfect supercell is slightly unstable: relaxed from small random shifts, its atoms end up to 0.17 Å from their sites, and its energy falls by 2.2 meV per atom, or 0.12 eV in all. The hops are those of the distorted supercell, with one of each kind standing for the rest.", "As the potential relaxes it in this supercell, without DFT, the interstitial can rest in several forms. Form A is at (0.20, 0.32, 0.06), with 3 Ni at 2.24 to 2.53 Å, 2 Ga at 2.30 to 2.37 Å and 2 Hf at 2.48 to 2.60 Å. Form B, which is 0.09 eV higher, is at (0.00, 0.00, 0.31), with 2 Ni at 2.15 to 2.33 Å and 3 Ga at 2.32 Å (1 atom of Ni has moved 1.1 Å). Form C, which is 0.41 eV higher, is at (0.33, 0.67, 0.06), with 2 Ni at 2.12 to 2.18 Å and 3 Hf at 2.53 Å.", "As the potential relaxes it, form A has equivalent places 0.4 Å apart, which the search counts as one. No saddle was sought for the step between them, so if the path needs that step, the barrier may be higher.", "The barrier isn't corrected for the strain between the defect and its periodic copies, which is often worth 0.1 eV. The potential's correction, from a cell of 216 atoms (15.2 Å), wasn't applied, since its energies shift there against each other by up to 0.17 eV, which is more than strain would explain, so the cell's size may matter more than usual. With the larger cell's energies, the potential's own barrier would go from 0.07 to 0.14 eV. No elastic band was run there, and its forms and saddles were only relaxed again, so one of them may have turned into another.", "On the potential's interstitial and saddle, r²SCAN found forces of 0.15 eV/Å (rms). Relaxing them in r²SCAN moved atoms by up to 0.11 Å. That took 1 step for the interstitial and 1 step for the saddle.", "Of 10 candidate hops, the potential has a finished band for 9. With no correction for the cell's size, it has the limiting hop's top at 0.07 eV. The lowest hops that this calculation left to the potential are one from form B to form B, of 1.29 Å along c, with its top at 0.50 eV; one from form A to form C, of 2.02 Å, at 0.51 eV; one from form A to form B, in which 2 atoms move together, by 1.89 and 1.65 Å, at 0.54 eV. Those with no finished band include one from form A to form A, of 2.36 Å along ⟨1 −1 0⟩, whose roughly relaxed middle lies at 1.16 eV.", "Joining hops into one network in all three directions takes 0.63 eV, by a calculation that rests partly on structures which only the potential relaxed.", "In the supercell the potential has 0.07 eV for the saddle that limits its own easiest path, and on the same structures, with no atom moved, a second potential, PET-OMat, has 0.06 eV."]}, "run_times": {"this_property": ["The learned potential PET-MAD, relaxations and nudged elastic bands for an interstitial's hops, then single points of the smaller cell in PET-OMat (55 atoms, at least 9 paths, minima and saddles relaxed again with 217 atoms): 33 min on 16 vCPUs (AMD EPYC).", "The learned potential PET-MAD, finite-difference Hessian to precondition DFT's steps, 3 runs (55 atoms): 48 to 49 s each on 4 vCPUs (AMD EPYC), summing to 2.4 min.", "r²SCAN single point, 6 runs (55 atoms, 72 k-points): 82 s to 3.6 min each on 16 vCPUs (AMD EPYC), summing to 16 min.", "Together these used 13 vCPU-hours."]}}